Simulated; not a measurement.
{"what": "the Si 2p and O 1s XPS lines at a defect", "defect": "a dangling bond on Si, backed by two Si and one O", "place": "0.6 Å into the Si from interface 1, the upper (001) face of Si under SiO₂", "stack": "HfO₂/SiO₂ on Si(001)", "series": ["XPS lines: the dangling bonds of one stack, in a stack of HfO₂/SiO₂ on Si(001)", "XPS lines: the dangling bond left at site 102 in a stack of HfO₂/SiO₂ on Si(001), and in stacks of the same bonding, by the channel's share of Ge", "XPS lines: the dangling bond left at site 102 in a stack of HfO₂/SiO₂ on Si(001), and in stacks of the same bonding, by the high-κ layer's share of Zr"], "model": "The clean cell has 289 atoms and is 10.9 × 10.9 Å in the plane. It repeats 16 Å of Si, 6 Å of amorphous SiO₂, 10 Å of amorphous HfO₂ and 6 Å of amorphous SiO₂, with no vacuum. The cell is a periodic stack of 16 Å of Si(001), at its own r²SCAN lattice in the plane, and 10 Å of amorphous HfO₂, of about 9.5 g/cm³, with 6 Å of amorphous SiO₂ between them on each side. The channel's two faces have 24 Si–O and 4 Si–H bonds, and 2 Si–Si between their own atoms. The film has just enough oxygen to close every shell. The learned potentials NEP89 and PET-MAD melted the film and cooled it over about 160 ps, with restraints that kept the faces' chosen bonds, the layers and a small dipole, and kept it from crystallising. It was chosen from several such quenches for a clean gap and a weak field in the channel, in r²SCAN. r²SCAN made and undid 24 defects in it, to let it settle, and relaxed its atoms and its period. A real interface has many local structures, and this is only one model.", "method": "XPS binding energies by ΔSCF in VASP 6.6.1, with plane waves to 420 eV and PAW potentials, in the screened hybrid HSE06, the meta-GGA r²SCAN and the GGA PBEsol, each self-consistent. A binding energy is the total energy with one core electron taken from one atom, less the ground state's, with the atoms held. The valence electrons relax about the hole. The hole is spherical and has no spin, and the other core electrons are frozen, so there are no multiplets, spin–orbit splittings, satellites or widths. The structures were relaxed beforehand in our DFT code's HSE06. The runs have the one k-point (¼, ¼, ¼). The electron leaves the cell, and the hole's periodic images are removed by this study's own solution of Komsa and Pasquarello's model, with the layers' calculated optical permittivities. That leaves a lone hole at its nearest interface, with the thick layer on each side going on for ever, and with any layer of under 8.5 Å between them as it is. No layer has free carriers. The defect has the lowest form that a search found near its site, from starts that were built by rule or proposed by learned potentials. It's named as it was built, and its bonds show what it became. Only a few of the added and near atoms have a hole. Most near ones were picked for a bond to an added atom or for the largest change of their potential in our DFT code, so they aren't typical. Each charge has the spin that a search for lower electronic states found in our DFT code, and keeps it with the hole. Of the charges that stayed at the defect, those given are up to three that HSE06 has lowest as the Fermi level crosses the gap of Si, with the one at its top, and the neutral one of a bare O vacancy. None under −4 was tried, and those over +4 only for some impurities and added protons. The defect's own images are removed by that model too, with static permittivities, and its cell is lined up with the clean stack at the far atoms. The PAW files are H, Hf_sv_GW, O and Si_GW. VASP's warning from BRMIX comes once, as a charged cell's run starts from neutral atoms' densities, and is harmless there. Where mixing didn't settle, a run went on by direct minimisation, and any error from FEXCP is that first try's.", "known_errors": "Against measurements, this study's HSE06 values (r²SCAN's at metals) were off on average by 0.32 eV (28.4%) in 55 shifts of atoms at interfaces or defects (with the right sign in 50 of the 51 of 0.3 eV or more), 0.33 eV (12.1%) in 16 shifts between layers (with the right sign in 16 of the 16 of 0.3 eV or more) and 0.42 eV (42% of a typical shift of 1 eV) in 38 lines counted from another element's or from a metal's Fermi level. Our marks are 25% with nine right signs in ten for each of the first two groups, and 0.5 eV for the third. By those, the first misses. Without GeO₂'s values, whose miss led us to change Ge's PAW file, the first group was 0.29 eV (26.6%) off, and the first misses. 49 more measured values have no calculated one. A measured peak's assignment to a bonding is itself often inferred, and some were measured on another shell, as Ga's and Ge's 3d. Of the shifts in the first two groups, Si's 36 were 0.20 eV (10.8%) off; O's 12 were 0.50 eV (32.1%) off. As a test of the frozen core, HSE06's shifts between gas molecules were set against all-electron ΔSCF in PySCF: Si 2p was, on average over 5 shifts, 0.26 eV (12%) too large; O 1s was, on average over 15 shifts, 0.02 eV (1%) off. In r²SCAN, a cell of twice the area moved six shifts in three clean stacks by up to 0.04 eV (4% of a shift of 1 eV), and a 4 × 4 mesh of k-points by up to 0.01. A shift between two layers includes this model's interface dipole. Its error can only be judged from the band offsets, which have the functional's own error too. In our DFT code's HSE06 its barrier for holes from Si into amorphous SiO₂, as a mean over its interfaces, is 0.61 eV (14%) under the median of 4 laboratories' measurements. In our DFT code's HSE06 its barrier for holes from amorphous HfO₂ into amorphous SiO₂, as a mean over its interfaces, is 0.54 eV (53%) under the median of 2 laboratories' measurements. Over this study's defects the size checks average 0.02, 0.03 and 0.07 eV at charges 0, ±1 and ±2 (about 9, 3 and 6% of the initial-state changes), though far-reaching forms have none. At ±3 and ±4, where few have one, the correction for the defect's images averages 0.4 eV (25%). No higher charge has one, so those are the least sure. ", "notes": ["An unpaired electron splits the lines of the atoms that it lies on, and the values are of the mean.", "A hole and its periodic images can pull an empty level under the filled ones, and the lowest state then has electrons in that level, which sudden photoemission need not put there. Where that happened or was likely, or the run didn't settle, the value is instead that of the state which direct minimisation reaches from the ground state's orbitals, with no empty bands, of which VASP warns. That is so in PBEsol for O212 in the clean stack and O142 in the clean stack, and in r²SCAN and PBEsol for O247 in the clean stack.", "No value is given where it wasn't run, as r²SCAN's hole had drawn electrons into an empty level. That is so in HSE06 for Si91 in charge +1 and Si91 in charge 0.", "No value is given where the hole pulls an empty level under the filled ones, and draws electrons into it, which sudden photoemission need not do. That is so in r²SCAN and PBEsol for Si91 in charge +1 and Si91 in charge 0, and in HSE06, r²SCAN and PBEsol for O97 in charge +1."], "conventions": "A shift is positive where the binding energy is higher, and counts from a layer's mean line in the clean stack: Si 2p from that of the Si and O 1s from that of the amorphous SiO₂ between interfaces 1 and 2. A mean line is that of the layer's regular inner atoms, with their mean initial state and the mean screening of up to three of them. A shift's initial-state part is that of the core's Kohn–Sham level in the ground state, and its final-state part is the rest, which comes from how the hole is screened. Each binding energy is calculated as a difference from the same line in a gas, and put on an absolute scale by the measured Si 2p at 107.3 eV in SiH₄ (as given in Ozaki, arXiv:1607.05544, 2016) and O 1s at 539.9 eV in H₂O (as given in Huang, J. Chem. Theory Comput., 20, 7990, 2024). A shift uses no measured value. The valence edge of Si is its bulk's, at the layer's middle in the clean stack, in each functional's own bands, and a crystal's includes spin–orbit coupling. Its distance from this cell's last filled level is our DFT code's, with r²SCAN's for PBEsol. A measurement from the Fermi level is higher by that level's height over the edge. An IAO charge is an atom's charge in our DFT code's intrinsic atomic orbitals, in HSE06, without the hole. Atoms keep their numbers in the clean stack. A depth counts from the plane that divides two layers, which an interface's own atoms can lie on either side of. Interface 1 is the upper (001) face of Si under SiO₂. Interface 2 is the first interface of SiO₂ with HfO₂. Interface 3 is the second interface of SiO₂ with HfO₂. Interface 4 is the lower (001) face of Si under SiO₂. Added atoms follow the last. A change is an atom's binding energy with the defect, less its own in the clean stack. Places in Å count from the defect's centre, with z across the layers. A size check is what a cell of twice the area, relaxed again, would add to a line's initial-state part, going by the potential at that atom in our DFT code's HSE06. The values don't include it.", "mean_lines_of_the_clean_stack": [{"line": "Si 2p", "layer": "Si", "inner_atoms": 64, "of_which_a_hole_counts_in_the_mean": 1, "shift_eV": "the zero", "Si 2p binding energy from the valence edge of Si, eV": {"HSE06": 99.13, "r²SCAN": 99.28, "PBEsol": 99.59}, "standard_deviation_of_their_initial_state_shifts_in_PBEsol_eV": 0.07, "slope_of_the_layer's_initial_state_shifts_along_z_in_PBEsol_eV_per_nm": 0.03, "part of the line that is screening by the other layers, in the continuum model, eV": 0.02}, {"line": "Si 2p", "layer": "amorphous SiO₂ between interfaces 1 and 2", "inner_atoms": 9, "of_which_a_hole_counts_in_the_mean": 3, "shift_eV": {"HSE06": 3.74, "r²SCAN": 3.83, "PBEsol": 3.45}, "Si 2p binding energy from the valence edge of Si, eV": {"HSE06": 102.87, "r²SCAN": 103.11, "PBEsol": 103.04}, "standard_deviation_of_their_initial_state_shifts_in_PBEsol_eV": 0.21, "slope_of_the_layer's_initial_state_shifts_along_z_in_PBEsol_eV_per_nm": -0.34, "part of the line that is screening by the other layers, in the continuum model, eV": -0.54}, {"line": "O 1s", "layer": "amorphous SiO₂ between interfaces 1 and 2", "inner_atoms": 14, "of_which_a_hole_counts_in_the_mean": 3, "shift_eV": "the zero", "O 1s binding energy from the valence edge of Si, eV": {"HSE06": 531.96, "r²SCAN": 532.28, "PBEsol": 532.44}, "standard_deviation_of_their_initial_state_shifts_in_PBEsol_eV": 0.16, "slope_of_the_layer's_initial_state_shifts_along_z_in_PBEsol_eV_per_nm": -0.34, "part of the line that is screening by the other layers, in the continuum model, eV": -0.54}, {"line": "O 1s", "layer": "amorphous HfO₂", "inner_atoms": 27, "of_which_a_hole_counts_in_the_mean": 3, "shift_eV": {"HSE06": -1.33, "r²SCAN": -1.4, "PBEsol": -1.32}, "O 1s binding energy from the valence edge of Si, eV": {"HSE06": 530.63, "r²SCAN": 530.88, "PBEsol": 531.12}, "standard_deviation_of_their_initial_state_shifts_in_PBEsol_eV": 0.23, "slope_of_the_layer's_initial_state_shifts_along_z_in_PBEsol_eV_per_nm": 0.02, "part of the line that is screening by the other layers, in the continuum model, eV": 0.01}, {"line": "Si 2p", "layer": "amorphous SiO₂ between interfaces 3 and 4", "inner_atoms": 8, "of_which_a_hole_counts_in_the_mean": 3, "shift_eV": {"HSE06": 3.92, "r²SCAN": 4.01, "PBEsol": 3.61}, "Si 2p binding energy from the valence edge of Si, eV": {"HSE06": 103.06, "r²SCAN": 103.29, "PBEsol": 103.2}, "standard_deviation_of_their_initial_state_shifts_in_PBEsol_eV": 0.54, "slope_of_the_layer's_initial_state_shifts_along_z_in_PBEsol_eV_per_nm": -0.11, "part of the line that is screening by the other layers, in the continuum model, eV": -0.56}, {"line": "O 1s", "layer": "amorphous SiO₂ between interfaces 3 and 4", "inner_atoms": 16, "of_which_a_hole_counts_in_the_mean": 3, "shift_eV": {"HSE06": 0.06, "r²SCAN": 0.05, "PBEsol": 0.03}, "O 1s binding energy from the valence edge of Si, eV": {"HSE06": 532.02, "r²SCAN": 532.33, "PBEsol": 532.47}, "standard_deviation_of_their_initial_state_shifts_in_PBEsol_eV": 0.33, "slope_of_the_layer's_initial_state_shifts_along_z_in_PBEsol_eV_per_nm": -0.11, "part of the line that is screening by the other layers, in the continuum model, eV": -0.53}], "the_same_atoms_in_the_clean_stack": [{"atom": "Si91", "place": "0.6 Å into the Si from interface 1", "bonds_angstrom": {"H102": 1.478, "O97": 1.66, "Si81": 2.312, "Si88": 2.326}, "iao_charge": 0.67, "Si 2p shift, eV": {"HSE06": 0.95, "r²SCAN": 1.0, "PBEsol": 0.85}, "parts_of_PBEsol's_shift_eV": {"initial_state": 0.25, "final_state": 0.6}}, {"atom": "O97", "place": "0.1 Å into the Si from interface 1", "bonds_angstrom": {"Si94": 1.648, "Si91": 1.66}, "bond_angles_degrees": [142], "iao_charge": -0.89, "O 1s shift, eV": {"HSE06": -1.02, "r²SCAN": -0.99, "PBEsol": -0.99}, "parts_of_PBEsol's_shift_eV": {"initial_state": 0.06, "final_state": -1.05}}], "with_the_defect": [{"charge": "+1", "net_spin_moment_mu_B": 0, "Fermi levels at which our DFT code's HSE06 has it lowest of the charges that stayed at the defect, in eV over the valence edge of Si where that layer comes nearest, in a gap of 1.13 eV": [0.0, 0.4], "place": "1.0 Å into the Si from interface 1", "atoms_with_a_hole": [{"atom": "Si91", "which": "0.0 Å from the defect's centre", "place": "1.0 Å into the Si from interface 1", "bonds_angstrom": {"O97": 1.606, "Si81": 2.285, "Si88": 2.287}, "bond_angles_degrees": [114, 115, 123], "iao_charge": 0.85, "size_check_eV": -0.03}, {"atom": "O97", "which": "1.6 Å from the defect's centre", "place": "0.2 Å into the Si from interface 1", "bonds_angstrom": {"Si91": 1.606, "Si94": 1.68}, "bond_angles_degrees": [137], "iao_charge": -0.86, "size_check_eV": -0.02}], "near_atoms_angstrom": {"Si91": [0.0, 0.0, 0.0], "O97": [-0.97, -1.01, 0.79], "Si81": [1.78, -1.01, -1.02], "Si88": [-1.02, 1.88, -0.82], "Si94": [-2.11, -2.18, 0.41], "Si80": [-2.39, 0.39, -2.15], "O129": [-0.6, 0.9, 3.13], "Si73": [0.32, -2.39, -2.28], "O272": [1.25, -1.03, 3.27], "Si70": [-1.03, -0.96, -3.55], "Si90": [2.81, -2.56, 0.36], "Si76": [3.15, 0.51, -2.15], "Si75": [0.42, 3.15, -2.18], "Si96": [-2.51, 2.83, 0.76], "Si217": [-0.21, -0.51, 3.86], "Si85": [-3.76, -0.93, -0.71], "Si86": [-0.95, -3.76, -0.82]}, "PBEsol's initial-state changes of the near atoms' lines, with no hole, eV": {"Si91 2p": 1.49, "O97 1s": 0.85, "Si81 2p": 0.73, "Si88 2p": 0.68, "Si94 2p": 0.38, "Si80 2p": 0.5, "O129 1s": 0.28, "Si73 2p": 0.5, "O272 1s": 0.21, "Si70 2p": 0.32, "Si90 2p": 0.36, "Si76 2p": 0.32, "Si75 2p": 0.32, "Si96 2p": 0.36, "Si217 2p": 0.17, "Si85 2p": 0.29, "Si86 2p": 0.27}}, {"charge": "0", "net_spin_moment_mu_B": 1, "hirshfeld_spins_in_dft's_HSE06": {"Si91": 0.55}, "Fermi levels at which our DFT code's HSE06 has it lowest of the charges that stayed at the defect, in eV over the valence edge of Si where that layer comes nearest, in a gap of 1.13 eV": [0.41, 1.13], "place": "0.6 Å into the Si from interface 1", "atoms_with_a_hole": [{"atom": "Si91", "which": "0.0 Å from the defect's centre", "place": "0.6 Å into the Si from interface 1", "bonds_angstrom": {"O97": 1.659, "Si81": 2.315, "Si88": 2.324}, "bond_angles_degrees": [107, 108, 113], "iao_charge": 0.52, "size_check_eV": 0.01}, {"atom": "O97", "which": "1.7 Å from the defect's centre", "place": "0.1 Å into the Si from interface 1", "bonds_angstrom": {"Si94": 1.647, "Si91": 1.659}, "bond_angles_degrees": [145], "iao_charge": -0.89, "O 1s shift, eV": {"HSE06": -1.14, "r²SCAN": -1.11, "PBEsol": -1.11}, "parts_of_PBEsol's_shift_eV": {"initial_state": 0.08, "final_state": -1.19}, "change_eV": {"HSE06": -0.12, "r²SCAN": -0.12, "PBEsol": -0.12}, "parts_of_PBEsol's_change_eV": {"initial_state": 0.02, "final_state": -0.14}, "size_check_eV": 0.0}], "near_atoms_angstrom": {"Si91": [0.0, 0.0, 0.0], "O97": [-1.11, -1.11, 0.55], "Si81": [1.52, -1.12, -1.35], "Si88": [-1.17, 1.65, -1.14], "O129": [-0.82, 0.76, 2.86], "Si94": [-2.21, -2.24, 0.08], "O272": [1.06, -1.17, 2.97], "Si80": [-2.56, 0.29, -2.5], "Si217": [-0.39, -0.66, 3.54], "Si73": [0.16, -2.51, -2.63], "Si90": [2.62, -2.66, -0.02], "Si96": [-2.66, 2.68, 0.38], "O101": [3.06, -1.86, 1.32], "Si76": [2.95, 0.35, -2.47], "Si75": [0.21, 3.0, -2.5], "O107": [-1.99, 2.93, 1.87], "Si175": [-1.09, 2.35, 3.1]}, "PBEsol's initial-state changes of the near atoms' lines, with no hole, eV": {"Si91 2p": 0.19, "O97 1s": 0.02, "Si81 2p": 0.11, "Si88 2p": 0.07, "O129 1s": 0.08, "Si94 2p": -0.03, "O272 1s": 0.04, "Si80 2p": 0.02, "Si217 2p": 0.04, "Si73 2p": 0.04, "Si90 2p": -0.01, "Si96 2p": -0.02, "O101 1s": -0.01, "Si76 2p": 0.01, "Si75 2p": 0.01, "O107 1s": 0.0, "Si175 2p": 0.01}}], "median minutes for one hole on 32 CPUs, with each functional starting from the last one's orbitals": {"PBEsol": 9.5, "r²SCAN": 11.1, "HSE06": 69.8}, "run_times": ["single points of the ground state in VASP, in PBEsol, then r²SCAN, then HSE06, 3 runs (288 to 289 atoms): 4,822 to 11,985 s each on 32 vCPUs (AMD EPYC).", "single points with a core hole in VASP, in PBEsol, then r²SCAN, then HSE06, 20 runs (288 to 289 atoms): 4,092 to 15,198 s each on 32 vCPUs (AMD EPYC, Intel Xeon).", "single points with a core hole and no empty bands in VASP, from PBEsol's ground state, in PBEsol, 2 runs (289 atoms): 445 to 463 s each on 32 vCPUs (AMD EPYC).", "single points with a core hole and no empty bands in VASP, from PBEsol's ground state, in PBEsol, then r²SCAN (289 atoms): 1,082 s on 32 vCPUs (AMD EPYC).", "single points with a core hole in VASP, in PBEsol, then r²SCAN, 2 runs (288 atoms): 1,866 to 1,976 s each on 32 vCPUs (AMD EPYC)."]}